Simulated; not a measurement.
{"formula": "Au2GeS3", "space_group": "Cmc2_1", "property": "electric field gradients and quadrupole couplings", "method": {"name": "r²SCAN+rVV10", "program": "dft", "known_error": "These runs use's own PAW data, which differ from the ground state's."}, "notes": ["The gradients are for atoms at rest. Vzz is the tensor's principal value of largest size. A coupling is the size of eQVzz/h, for the isotope's tabulated quadrupole moment Q (Stone, IAEA, INDC(NDS)-0833, 2021). A site's number counts its element's sites in the structure's order.", "Spin–orbit coupling is left out, which can move the gradients at and beside Au. In our tests it moved some heavy elements' by next to nothing, and Bi's in Bi₂Se₃ by over half."], "caution": "The crystal's structure or ground state is in some doubt; see the notes after the results.", "values": {"sites": {"Au": {"Vzz_1e21_V_per_m2": -43.4, "asymmetry": 0.36, "Vzz_axis": "towards a neighbouring S", "isotope": "197Au", "quadrupole_coupling_size_MHz": 574, "highest_NQR_line_MHz": 293}, "Ge": {"Vzz_1e21_V_per_m2": 4.18, "asymmetry": 0.38, "isotope": "73Ge", "quadrupole_coupling_size_MHz": 19.8, "highest_NQR_line_MHz": 3.26}, "S1": {"Vzz_1e21_V_per_m2": -18.4, "asymmetry": 0.63, "isotope": "33S", "quadrupole_coupling_size_MHz": 30.9, "highest_NQR_line_MHz": 16.4}, "S2": {"Vzz_1e21_V_per_m2": 10.9, "asymmetry": 0.3, "isotope": "33S", "quadrupole_coupling_size_MHz": 18.3, "highest_NQR_line_MHz": 9.28}}}, "structure": {"cell": {"a": 11.521, "b": 7.906, "c": 6.072}, "sites": [["Au", "8b", 0.138, 0.0065, 0], ["Ge", "4a", 0, 0.3608, 0.334], ["S", "4a", 0, 0.376, 0.707], ["S", "8b", 0.1629, 0.2192, 0.2584]], "relaxed_in": "r²SCAN+rVV10", "starting_structure": "a calculated one from the Alexandria database"}, "ground_state": {"method": "r²SCAN+rVV10", "program": "dft", "energy_above_hull_meV_per_atom": 49, "magnetic_order": "none"}, "notes_on_the_results": {"notes": ["By Löwdin's projections in the DFT code, Au's d orbitals hold 9.70 electrons, and dxy + dx²−y² − (dxz + dyz)/2 − dz² is +0.22, with z along the axis of Vzz. These counts move charge from anions to cations, so they compare only between sites with like neighbours, and to about 0.03 electron. A positive imbalance makes Vzz more positive, but uneven p orbitals, which aren't counted, often outweigh it.", "The gradient at Au is less sure than the known error says. Those of linear gold(I) were 11 to 38% too small, and those of square-planar gold(III) up to 1.9 mm/s off, most of all where the measured one is near zero.", "The remaining notes are on the crystal's structure and ground state.", "Learned potentials relaxed some other structures of this formula and put them higher, and DFT didn't calculate them, so one may still be lower.", "At its size, the gap in r²SCAN+rVV10 is typically 20 to 40% too narrow, by our tests, and can be under half the real one."]}, "run_times": {"this_property": ["r²SCAN+rVV10 single point with electric field gradients (12 atoms, 144 k-points): 18 s on 4 vCPUs (Intel Xeon).", "r²SCAN+rVV10 single point (12 atoms, 144 k-points): 36 s on 4 vCPUs (AMD EPYC).", "Together these used 3.6 vCPU-minutes."]}}